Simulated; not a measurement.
{"formula": "C26H24N6O4", "space_group": "P-1", "property": "relaxed structure and formation energy", "method": {"name": "r²SCAN+rVV10", "program": "dft", "known_error": "On molecular and organic crystals with hydrogen in our tests, none with a Hubbard U, it put 14 formation energies 0.1 eV per atom below their measured enthalpies, and made volumes 5% too small, on average. Its competing phases and elements may have used any of our builds. Put on one zero, their energies agreed within 0.13 meV per atom in nine of ten, but about one magnetic run in fifty ended in another state."}, "notes": ["The hull is built from a list of measured and predicted phases of these elements, in the same method. Most of those were relaxed by a learned potential and then loosely by DFT, which in a few left the potential's cell as it was.", "The formation energy leaves out zero-point energy, which matters with so much hydrogen, and in our tests those of compounds rich in N–H bonds lay 0.06 to 0.19 eV per atom below their measured enthalpies.", "The cohesive energy is relative to free atoms, and not to free molecules.", "An organic compound can lie far above the hull and still keep, since its bonds change only over high barriers.", "The groups are judged by their atoms' distances, and leave out bonds to metals.", "A label such as C1 counts that element's sites, in the structure's order.", "The formation energy is relative to graphite, H₂ molecules, O₂ molecules and N₂ molecules.", "Our list of phases has no other structure of this formula, so none was compared.", "In a crystal of molecules, the gap in r²SCAN+rVV10 was typically 35 to 45% narrower than by G₀W₀ in our tests."], "structure": {"cell": {"a": 6.292, "b": 6.92, "c": 13.872, "alpha": 86.97, "beta": 99.3, "gamma": 113.12}, "sites": [["C", "2i", 0.1065, 0.309, 0.2943], ["C", "2i", 0.0761, 0.7354, 0.9034], ["C", "2i", 0.1384, 0.249, 0.1288], ["C", "2i", 0.1151, 0.6014, 0.5024], ["C", "2i", 0.1083, 0.6754, 0.7382], ["C", "2i", 0.2292, 0.2719, 0.2277], ["C", "2i", 0.1992, 0.6961, 0.8364], ["C", "2i", 0.2824, 0.2299, 0.7319], ["C", "2i", 0.3029, 0.8245, 0.1987], ["C", "2i", 0.3655, 0.2455, 0.8313], ["C", "2i", 0.3872, 0.8431, 0.2975], ["C", "2i", 0.4075, 0.1863, 0.6684], ["C", "2i", 0.4257, 0.779, 0.1337], ["H", "2i", 0.1793, 0.3294, 0.3712], ["H", "2i", 0.1227, 0.2519, 0.7035], ["H", "2i", 0.143, 0.8454, 0.1703], ["H", "2i", 0.2303, 0.219, 0.0753], ["H", "2i", 0.1913, 0.2246, 0.5462], ["H", "2i", 0.2046, 0.6461, 0.6865], ["H", "2i", 0.2586, 0.014, 0.5387], ["H", "2i", 0.2721, 0.2793, 0.8831], ["H", "2i", 0.2941, 0.8783, 0.349], ["H", "2i", 0.3961, 0.2612, 0.2532], ["H", "2i", 0.3643, 0.683, 0.8632], ["H", "2i", 0.4629, 0.2596, 0.5259], ["O", "2i", 0.0902, 0.7727, 0.4849], ["O", "2i", 0.3041, 0.5782, 0.5233], ["N", "2i", 0.1536, 0.7603, 0.0047], ["N", "2i", 0.3251, 0.1696, 0.5641], ["N", "2i", 0.3516, 0.7548, 0.0321]], "relaxed_in": "r²SCAN+rVV10", "before_relaxation": {"source": "a measured one from the Crystallography Open Database", "space_group": "P-1", "cell": {"a": 6.488, "b": 7.015, "c": 14.299, "alpha": 92.04, "beta": 100.05, "gamma": 112.96}, "sites": [["C", "2i", 0.0701, 0.2844, 0.2816], ["C", "2i", 0.1022, 0.7482, 0.9128], ["C", "2i", 0.104, 0.2339, 0.1187], ["C", "2i", 0.111, 0.6014, 0.5023], ["C", "2i", 0.1373, 0.6996, 0.75], ["C", "2i", 0.1907, 0.2519, 0.2162], ["C", "2i", 0.2241, 0.7148, 0.8469], ["C", "2i", 0.2935, 0.2461, 0.7236], ["C", "2i", 0.3037, 0.8054, 0.2069], ["C", "2i", 0.372, 0.2606, 0.8216], ["C", "2i", 0.3832, 0.8224, 0.3047], ["C", "2i", 0.4165, 0.2044, 0.6614], ["C", "2i", 0.4268, 0.7644, 0.1437], ["H", "2i", 0.135, 0.299, 0.3485], ["H", "2i", 0.157, 0.266, 0.6987], ["H", "2i", 0.161, 0.822, 0.1802], ["H", "2i", 0.186, 0.207, 0.0683], ["H", "2i", 0.223, 0.237, 0.5432], ["H", "2i", 0.224, 0.677, 0.7026], ["H", "2i", 0.265, 0.0482, 0.5334], ["H", "2i", 0.286, 0.295, 0.8683], ["H", "2i", 0.301, 0.854, 0.3535], ["H", "2i", 0.337, 0.241, 0.2406], ["H", "2i", 0.368, 0.702, 0.8687], ["H", "2i", 0.453, 0.254, 0.5301], ["O", "2i", 0.0832, 0.766, 0.487], ["O", "2i", 0.2972, 0.5826, 0.5206], ["N", "2i", 0.1756, 0.7665, 0.0143], ["N", "2i", 0.335, 0.1851, 0.558], ["N", "2i", 0.3582, 0.7452, 0.0416]]}}, "values": {"formation_energy_eV_per_atom": -0.123, "energy_above_hull_meV_per_atom": 229, "cohesive_energy_eV_per_atom": 5.07, "band_gap_eV": 2.07, "gap_is_direct": false, "least_direct_gap_eV": 2.1, "density_g_per_cm3": 1.47, "volume_Å3_per_atom": 9.14, "magnetic_order": "none", "covalent_groups_of_non_metals_per_formula_unit": {"C12H12N3": 2, "C2O4": 1}, "dimensions_of_bonding": 0, "is_polar": false, "nearest_neighbours_Å": {"H–N": 1.04, "C–H": 1.08, "C–O": 1.25, "N–N": 1.26, "C–C": 1.38}, "neighbours": {"C1, C3, C5, C6, C7, C8, C9, C10 and C11": "1 H at 1.08 to 1.09 Å and 2 C at 1.38 to 1.40 Å (C–C–C 119 to 120°)", "C2, C12 and C13": "2 C at 1.39 to 1.40 Å and 1 N at 1.41 to 1.45 Å", "C4": "2 O at 1.25 and 1.26 Å (126° apart) and 1 C at 1.57 Å", "H1, H2, H3, H4, H6, H8, H9, H10 and H11": "1 C at 1.08 to 1.09 Å", "H5": "1 N at 1.04 Å, facing 1 O at 1.76 Å (N–H···O 161°)", "H7 and H12": "1 N at 1.05 Å, facing 1 O at 1.68 to 1.72 Å (N–H···O 166 to 173°)", "O1 and O2": "1 C at 1.25 to 1.26 Å", "N1 and N3": "1 N at 1.26 Å and 1 C at 1.41 Å (N–N–C 114 to 115°)", "N2": "3 H (1 at 1.04 and 2 at 1.05 Å) and 1 C at 1.45 Å"}, "lowest_mixture_of_other_formulas": [{"formula": "C", "share_of_atoms": 0.425}, {"formula": "NH3·H2O", "space_group": "Pbca", "share_of_atoms": 0.35, "formation_energy_eV_per_atom": -0.675}, {"formula": "NH3", "space_group": "P2_13", "share_of_atoms": 0.133, "formation_energy_eV_per_atom": -0.365, "structure_is_from": "the Materials Project"}, {"formula": "NH4CH2O2N", "space_group": "Ibam", "share_of_atoms": 0.092, "formation_energy_eV_per_atom": -0.731, "structure_is_from": "the Materials Project"}], "energy_above_that_mixture_meV_per_atom": 229}, "measured": ["Measured at 297 K: a = 6.488 Å, b = 7.015 Å, c = 14.299 Å, α = 92.04°, β = 100.05° and γ = 112.96° (Mahmoudkhani and Langer, Acta Crystallographica E, 2001; COD 2200572). The relaxed volume is 6.5% smaller. In the measured cell, the relaxed fractional coordinates put every atom but H within 0.27 Å of its measured place, and every H within 0.39 Å. A measured place of H is often rough, above all where it was found with X-rays, which hardly see H and put it too near the atom that it is bonded to."], "notes_on_the_results": {"notes": ["DFT reaches this structure both by itself and after a learned potential has taken the relaxation's first steps. No distortion of lower symmetry was looked for, except any that an order of spins or orbitals brings, so the crystal may be unstable against one.", "Its volume ends 6% smaller than in the measured structure from which it began. The calculation leaves out thermal and zero-point expansion.", "The strongest bonds, judged by their lengths, form separate C₁₂H₁₂N₃ and C₂O₄ groups, and the shortest contact between those is H–O at 1.68 Å. Between atoms other than H it is O–N at 2.73 Å.", "No moments survive from a start with parallel spins.", "The band gap is indirect, from the zone-boundary point k = (−0.5, 0.5, 0.5) to Γ. The least direct gap lies at Γ. Here k is in the reciprocal axes of the conventional cell."]}, "run_times": {"relaxation_and_ground_state": ["The learned potential PET-MAD, first guess at the structure, which DFT may not use (60 atoms): 40 s on 4 vCPUs (AMD EPYC).", "r²SCAN+rVV10 single point, 2 runs (60 atoms, 18 k-points, spin-polarised): 12 to 13 s each on 16 vCPUs (AMD EPYC).", "r²SCAN+rVV10 relaxation, 5 runs (60 atoms): from 13 s (24 k-points, 2 steps) to 74 s (18 k-points, 14 steps) on 16 vCPUs, summing to 3.0 min.", "r²SCAN+rVV10 single point with band energies, 2 runs (60 atoms, 24 k-points): 17 s (bands at 45 k-points) and 28 s (bands at 91 k-points) on 16 vCPUs (AMD EPYC).", "Together these used 70 vCPU-minutes."]}}